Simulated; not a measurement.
{"formula": "SbAsTeSe2", "space_group": "R3m", "property": "point defect", "of": {"defect": "As vacancy"}, "method": {"name": "r²SCAN+rVV10 supercell at one k-point, searched from several starting structures in PBEsol, corrected for its size, and set against HSE06's band edges", "program": "VASP 6.6.1, with our DFT code for the band edges and the permittivity, and pydefect 0.10.1 for the correction"}, "notes": ["At a charge of −1 or above, the vacancy's holes can bond the anions around it in many ways. So further starting structures brought those anions together, or moved one towards the empty site. The most promising new structures, if any, were also relaxed in r²SCAN+rVV10, and count where it finds them clearly lower. A still lower one isn't ruled out.", "Only the nearest neighbours are listed, so longer bonds may be left out.", "The remaining notes are on the crystal's structure and ground state.", "The ground state's two gaps alone don't show whether spin–orbit coupling has inverted the bands.", "Without spin–orbit coupling, a narrow gap in r²SCAN+rVV10 of a compound of Sb, Te, Hg or Tl can be too wide as well as too narrow.", "With spin–orbit coupling a gap in r²SCAN+rVV10 is usually too narrow, unless the bands are inverted, so it needn't be nearer the real one than the gap without."], "caution": "Some of these results are doubtful; see the notes after them.", "values": {"host_band_gap_eV": 0.48, "stable_charges": [0, -1, -2, -3], "transition_levels": [{"charges": "0/-1", "above_valence_band_eV": 0.0, "below_conduction_band_eV": 0.48, "kind": "shallow acceptor"}, {"charges": "-1/-2", "above_valence_band_eV": 0.0, "below_conduction_band_eV": 0.48, "kind": "shallow acceptor"}, {"charges": "-2/-3", "above_valence_band_eV": 0.01, "below_conduction_band_eV": 0.47, "kind": "shallow acceptor"}], "formation_energy_with_fermi_level_at_valence_band_top_eV": {"+1": 0.82, "0": 0.74, "-1": 0.74, "-2": 0.74, "-3": 0.75}, "formation_energy_with_fermi_level_in_mid_gap_eV": 0.03, "growth_for_these_energies": {"favours_the_defect": "most", "chemical_potentials_from_elements_at_0_K_eV": {"As": -0.02}, "in_equilibrium_with": ["the phases into which the crystal would decompose, in its place", "elemental Te", "solid As₂Te₃ from the Materials Project"]}, "opposite_growth": {"chemical_potentials_from_elements_at_0_K_eV": {"As": 0.0}, "in_equilibrium_with": ["the phases into which the crystal would decompose, in its place", "elemental As"], "adds_to_formation_energy_eV": 0.02}}, "structure": {"cell": {"a": 3.994, "c": 29.117}, "sites": [["Sb", "3a", 0, 0, 0], ["As", "3a", 0, 0, 0.2115], ["Te", "3a", 0, 0, 0.8235], ["Se", "3a", 0, 0, 0.3875], ["Se", "3a", 0, 0, 0.6035]], "relaxed_in": "r²SCAN+rVV10", "starting_structure": "a calculated one, made by putting other elements into a structure from the Materials Project or the Crystallography Open Database and relaxing it with the learned potential PET-OMat"}, "ground_state": {"method": "r²SCAN+rVV10", "program": "our DFT code", "energy_above_hull_meV_per_atom": 6, "magnetic_order": "none"}, "notes_on_the_results": {"notes": ["Charges from +1 to −3 were calculated, in a supercell of 50 atoms whose images lie 10.6 Å apart. There, at one mean-value k-point, away from Γ, VASP relaxed 23 defect structures with PBEsol, and then, with r²SCAN+rVV10, the best at each charge that the defect held. A relaxation stops, often at its first step in the second functional, once it is predicted to gain under 4 meV more in the first or 8 meV in the second, and that gain is counted. One that runs out of steps may have up to 50 meV left. The size correction (after Kumagai and Oba) uses a static permittivity of 20 to over 200 by axis, from our DFT code's perturbation theory with r²SCAN. That functional gives this crystal a direct gap of only 0.30 eV, so the permittivity is a rough one, from a coarse k-mesh that avoids the points of high symmetry.", "Aligned by the mean electrostatic potential, HSE06's valence-band top lies 0.11 eV below r²SCAN+rVV10's, and its conduction-band bottom 0.10 eV above r²SCAN+rVV10's, whose gap is 0.27 eV with the supercell's settings. These values leave out spin–orbit coupling, which narrows the ground state's gap by 0.13 eV. Unless it is said below, a deep level stays put while those edges move, so its depth changes by that edge's shift.", "The level (0/−1) is shallow: no deeper state of its hole was found by a search that began in PBEsol, and a hydrogen-like model with a calculated band mass of 0.25 free-electron masses binds it by under 0.01 eV. The level (−1/−2) is shallow: no deeper state of its hole was found by a search that began in PBEsol, and a hydrogen-like model with a calculated band mass of 0.25 free-electron masses binds it by under 0.01 eV. The level (−2/−3) is shallow: no deeper state of its hole was found by a search that began in PBEsol, and a hydrogen-like model with a calculated band mass of 0.25 free-electron masses binds it by under 0.01 eV. No positive state was found to be stable in the gap (though the crossing (+1/−3) lies only 0.02 eV inside the valence band).", "At a charge of −3, its 3 nearest Te (at first 2.80 Å away) move about 0.05 Å inwards, and its 3 nearest Se (at first 2.87 Å away) move about 0.05 Å outwards.", "At a charge of +1 it or the atoms near it can rearrange, but the best such structure that was found misses being stable by 0.08 eV where it comes nearest: one Te atom nearby moves 2.4 Å, into the empty site, and then has 2 Te at 2.83 Å and 3 Se at 3.11 to 3.42 Å.", "These energies put the crystal 6 meV per atom above its competing phases of other formulas, which is within the functional's error, so it is taken as level with them, which narrows the chemical potentials' range or fixes them.", "With the Fermi level less than 0.23 eV below the conduction-band bottom its energy is below zero, so it would form until it had pushed the Fermi level back."], "on_the_method": {"known_error": "This sort of defect wasn't checked systematically, but donors' levels deeper than 0.1 eV were 0.4 eV from measured ones on average, and anion vacancies' 0.6 eV; formation energies were 0.5 eV off for Schottky and Frenkel pairs, nearly all in halides, and a like calculation of neutral oxygen vacancies was 0.8 eV off."}}, "run_times": {"this_property": ["Our DFT code, r²SCAN single point, 2 runs (5 atoms): 6 s (100 k-points) and 8 s (392 k-points) on 4 vCPUs (AMD EPYC).", "Our DFT code, r²SCAN single point with band energies, 3 runs (5 atoms, 200 k-points): from 6 s (bands at 3 k-points) to 18 s (bands at 104 k-points) on 4 vCPUs (AMD EPYC), summing to 32 s.", "Our DFT code, HSE06 single point with band energies (5 atoms, 121 k-points, bands at 6 k-points): 71 s on 16 vCPUs (Intel Xeon).", "Our DFT code, r²SCAN single point with band energies (5 atoms, 169 k-points, bands at 4 k-points): 5 s on 4 vCPUs (AMD EPYC 9R45).", "Our DFT code, r²SCAN DFPT permittivity and Born charges with their ground state (5 atoms, 100 k-points): 3.9 min on 4 vCPUs (AMD EPYC 9R45).", "Our DFT code, r²SCAN DFPT Γ-point phonons with their ground state (5 atoms, 100 k-points): 17 min on 4 vCPUs (Intel Xeon Platinum 8375C).", "pydefect, finite-size charge corrections, 27 runs: 2 to 4 s each on 4 vCPUs, summing to 80 s.", "Its runs, timed or not, include those on the perfect crystal, and any on an element, but not those behind its hull of competing phases."]}}